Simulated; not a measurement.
{"formula": "Sc4IrPd3", "space_group": "P4/mmm", "property": "electric field gradients and quadrupole couplings", "method": {"name": "r²SCAN", "program": "dft", "known_error": "In our tests on 74 crystals, none a known magnet or with a U, 83 quadrupole couplings lay typically 10% from the measured ones, but small ones can be far off, and in four salts with nearly degenerate d orbitals Fe's Mössbauer splittings were mostly 1.6 to 3 times too large."}, "notes": ["Spin–orbit coupling is left out, which can move the gradients at and beside Ir. In our tests it moved some heavy elements' by next to nothing, and Bi's in Bi₂Se₃ by over half.", "The gradients are those of the magnetic state, whose order, uneven filling of the orbitals or slight distortion can give a site a gradient or an asymmetry that the structure's symmetry forbids."], "caution": "Some of these results are doubtful; see the notes after them.", "values": {"sites": null}, "structure": {"cell": {"a": 3.239, "c": 13.363}, "sites": [["Sc", "2g", 0, 0, 0.1206], ["Sc", "2g", 0, 0, 0.3738], ["Ir", "1c", 0.5, 0.5, 0], ["Pd", "1d", 0.5, 0.5, 0.5], ["Pd", "2h", 0.5, 0.5, 0.2479]], "relaxed_in": "r²SCAN", "starting_structure": "a calculated one from the Alexandria database"}, "ground_state": {"method": "r²SCAN", "program": "dft", "energy_above_hull_meV_per_atom": 11, "magnetic_order": "ferromagnetic", "kind_of_order_is_decided_in_this_method": false}, "notes_on_the_results": {"notes": ["The gradients are for atoms at rest. Vzz is the tensor's principal value of largest size, in 10²¹ V/m², and η its asymmetry. C_Q is the size of eQVzz/h, for ¹⁹¹Ir, which has spin 3/2 and Q = +816 mb (Stone, IAEA, INDC(NDS)-0833, 2021). A site's number counts its element's sites in the structure's order. None is given as a value, since a gradient at Ir didn't settle.", "The gradient at Ir didn't settle, since its Vzz of about +0.44 changes by 0.27 on a coarser mesh of k-points.", "Vzz at other sites: Sc1 −0.10, Sc2 −0.56, Pd1 +1.07, Pd2 −0.40. Vzz at Pd2 is unsure, since it changes much with the k-points.", "At another element's site that isn't called unsure, a coarser mesh of k-points may change the gradient by up to a quarter, or by 0.04 × 10²¹ V/m² where it is small.", "The remaining notes are on the crystal's structure and ground state.", "The magnetic order is undecided, since the lowest states are too close to rank with confidence. DFT often gives a metal weak moments that the real one lacks, so this one's may not be real."]}, "run_times": {"this_property": ["r²SCAN single point with electric field gradients, 2 runs (8 atoms, spin-polarised, 800 eV cutoff): 58 s (1,350 k-points) and 2.1 min (2,704 k-points) on 16 vCPUs (AMD EPYC)."]}}